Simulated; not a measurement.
{"formula": "YTaIr2Al", "space_group": "I-4m2", "property": "plasma frequency and Fermi velocity", "method": {"name": "r²SCAN", "program": "The DFT code and BoltzTraP2 26.3.1", "known_error": "In our tests on 28 metals, its plasma frequencies missed the measured ones by 13% in the median and were mostly too high, most of all in the magnets Fe and FeSn, at 1.7 and 2.6 times the measured."}, "notes": ["BoltzTraP2 interpolated the bands from 187 irreducible k-points. The sums over the Fermi surface are at 300 K, without spin–orbit coupling. The plasma frequency is Drude's, unscreened. All electrons are taken to have one mean free path λ, which isn't calculated. Correlations that make electrons heavier are left out."], "values": {"plasma_frequency_eV": 3.41, "rms_fermi_velocity_1e5_m_per_s": 2.8, "resistivity_times_mean_free_path_1e-16_ohm_m2": 13.8, "lowest_plasma_frequency_eV": 2.86, "highest_plasma_frequency_eV": 3.65, "resistivity_times_mean_free_path_along_best_axis_1e-16_ohm_m2": 12.2, "resistivity_times_mean_free_path_along_worst_axis_1e-16_ohm_m2": 18.7}, "structure": {"cell": {"a": 4.11, "c": 11.28}, "sites": [["Y", "2a", 0, 0, 0], ["Ta", "2c", 0, 0.5, 0.25], ["Ir", "4e", 0, 0, 0.3861], ["Al", "2d", 0, 0.5, 0.75]], "relaxed_in": "r²SCAN", "starting_structure": "a calculated one from the Alexandria database"}, "ground_state": {"method": "r²SCAN", "program": "dft", "energy_above_hull_meV_per_atom": 38, "magnetic_order": "none"}, "notes_on_the_results": {"notes": ["The plasma frequency is 3.65 eV in the ab plane and 2.86 along c, with a root mean square of 3.41. On their own k-mesh, these sums have 1.08 states per eV and atom at the Fermi level.", "The resistivity times λ is 12.2 × 10⁻¹⁶ Ω m² in the ab plane and 18.7 along c, with a harmonic mean of 13.8."]}, "run_times": {"this_property": ["r²SCAN single point with band energies, 3 runs (5 atoms, 512 k-points): from 13 s (bands at 87 k-points) to 26 s (bands at 320 k-points) on 4 vCPUs (AMD EPYC), summing to 59 s.", "BoltzTraP2, band interpolation and Boltzmann transport, 2 runs (5 atoms, 4 bands): 5 s (87 irreducible k-points) and 5 s (187 irreducible k-points) on 4 vCPUs (AMD EPYC).", "Together these used 4.6 vCPU-minutes."]}}